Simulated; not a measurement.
{"formula": "Cs5AgSb2", "space_group": "R-3m", "property": "spin–orbit splittings at the band edges", "method": {"name": "r²SCAN with spin–orbit coupling", "program": "dft", "known_error": "In our tests on 11 semiconductors with no atom heavier than tellurium, r²SCAN's split-off energies were typically 5% under the measured ones (in Carrier and Wei, arXiv:cond-mat/0403409), while its gaps are usually too narrow, and its spin splittings have had only one test against measurement (Sakano et al., arXiv:1205.3005)."}, "notes": ["The bands, and so the gap, were made self-consistent with spin–orbit coupling, with no atom moved.", "The crystal has an inversion, which with time reversal keeps every level twofold, so no band's spins are split.", "Coordinates of k are in the reciprocal axes of the conventional cell.", "The remaining notes are on the crystal's structure and ground state.", "The gap in r²SCAN+rVV10 is typically 20 to 30% too narrow, by our tests."], "structure": {"cell": {"a": 6.421, "c": 30.052}, "sites": [["Cs", "3a", 0, 0, 0], ["Cs", "6c", 0, 0, 0.1379], ["Cs", "6c", 0, 0, 0.2836], ["Ag", "3b", 0, 0, 0.5], ["Sb", "6c", 0, 0, 0.4113]], "relaxed_in": "r²SCAN+rVV10", "starting_structure": "a calculated one from the Alexandria database"}, "values": {"r²SCAN_gap_without_the_coupling_eV": 1.37, "r²SCAN_gap_with_the_coupling_eV": 1.33, "valence_top_at": "zone-boundary point k = (0.5, 0, 0.5)", "conduction_bottom_at": "zone-boundary point k = (0, 0, 1.5)", "valence_spin_splitting_meV": 0, "valence_spin_splitting_coefficient_α_eV_Å": 0, "conduction_spin_splitting_meV": 0, "conduction_spin_splitting_coefficient_α_eV_Å": 0}, "ground_state": {"method": "r²SCAN+rVV10", "program": "dft", "energy_above_hull_meV_per_atom": 0, "magnetic_order": "none"}, "notes_on_the_results": {"notes": ["Without the coupling, neither edge is a threefold level that lies clear of the other bands, so no split-off energy is given."]}, "run_times": {"this_property": ["r²SCAN single point, 2 runs (8 atoms): 4 s (36 k-points) and 16 s (108 k-points) on 4 vCPUs (Intel Xeon).", "r²SCAN single point with band energies, 2 runs (8 atoms, 36 k-points): 12 s (bands at 40 k-points) and 17 s (bands at 23 k-points) on 4 vCPUs (Intel Xeon).", "r²SCAN+SOC single point with band energies (8 atoms, 36 k-points, with a search for the band edges over many further k-points): 11 s on 16 vCPUs (Intel Xeon).", "Together these used 6.2 vCPU-minutes."]}}